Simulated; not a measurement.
{"material": "Nb7As4", "space_group": "C2/m (12)", "method": "Plane-wave PAW DFT in our DFT code, on a perfect, fully ordered crystal, which may really be disordered, or stable only at another pressure or temperature. The main method, r²SCAN, relaxed it at 0 K within its space group, and searched its primitive cell for a lower electronic or magnetic state. Its Fermi surface is in r²SCAN, PBEsol, LAK (the meta-GGA of Lebeda, Aschebrock and Kümmel), HSE06 and r²SCAN with spin–orbit coupling, all from that structure and any moments, with no further search. Spin–orbit coupling is left out unless it's named. The interpolated bands were cut into sheets at a row of energies, for a thermal mean at 295 K, and Chambers's formula was summed over the electrons' semiclassical orbits on them, without magnetic breakdown. Except in any section on phonons, the scattering isn't calculated. Every state is assumed to have either the same mean free path λ or the same relaxation time, whose size then cancels from the weak-field Hall coefficient. In r²SCAN, PBEsol, LAK, HSE06 and r²SCAN with spin–orbit coupling the sheets are the program's coarser ones, since the run with the usual ones failed. The Hall tensors for assumed scattering in r²SCAN, PBEsol, LAK, HSE06 and r²SCAN with spin–orbit coupling, at 295 K, and any bands' parts of them, come instead from further runs, in which our own code summed the weak-field limit of Chambers's formula over the sheets' triangles, with no orbits. Those sheets were cut at the usual accuracy, though in r²SCAN with spin–orbit coupling without the program's optional refinement.", "definitions": "The Hall tensor R is that of E = (R B) × J, and is negative for electrons. Its mean is a third of its trace. The Hall density is 1/|eR|, from that mean, and counts the carriers only for a single round pocket. ρλ is the resistivity times an equal path, and its mean is that of the mean conductivity. The Hall mobility is the size of the mean R over the mean resistivity, so in an anisotropic metal it mixes directions. It's left out where the anisotropy is extreme, or puts it above the mobility for every choice of axes. The ballistic conductance is per area of the named plane. x lies along a, y in the plane of a and b, and z at right angles to both.", "tests": "Our tests, as shares of a Hall tensor's largest component (or of 0.5e-10 m³/C, if that is more), for assumed scattering: in the main method, finer meshes and sheets moved about 4,000 metals' tensors at 0 K by a median 0.3%, about one in 100 by over 10%, and the worst by 56%. Our own sum over the triangles stands in for the orbits where the usual sheets failed, where ρλ differs over tenfold between directions, or where the tensors at 0 and 295 K lie very far apart. In PBEsol, VASP with BoltzTraP2 repeated 131 cells of up to 8 atoms within a median 2.5% for equal paths and 5% for equal times, though a tenth were over about 20% off, and the worst 73%. The finer settings moved the mean transverse magnetoresistance at 100 T nm by a median 0.3% of itself and up to 20%, where it's over 0.001%. HSE06's k-mesh is twice as coarse as the others', and neither it nor the phonons' meshes were tested.", "lab_check": "Our Hall coefficients missed their lab check, which was fixed beforehand for equal paths. In 15 nonmagnetic compounds at room temperature, two of them silicides and none an aluminide, the main method's differed from the measured ones by a median 59%, with one sign wrong, and 5 of 14 elements' signs were wrong too. For equal times the compounds' differed by 57%, with no sign wrong. With the phonons' own scattering they differed by 39%, with no sign wrong, in the 14 that gave a value. Most of the measurements are of films or were read off figures, and three doubtful ones were left out. Other studies of three of our worst misses, which we looked for only afterwards, differ from those used by up to tenfold and lie nearer to ours, so these figures may overstate our errors up to twofold.", "doubts": ["Some of these results are doubtful; see the notes after them."], "with_the_phonons'_scattering": "Its phonons weren't calculated, so its stability is unchecked too.", "Hall_coefficient_at_295_K_for_assumed_scattering_1e-10_m3_C": {"r²SCAN": {"equal_mean_free_paths": {"xx": 0.482, "xz": 2.38, "yy": -0.284, "zx": 2.63, "zz": -2.24, "mean": -0.681}, "equal_relaxation_times": {"xx": -0.467, "xz": 2.69, "yy": -3.51, "zx": 3.04, "zz": -4.3, "mean": -2.76}}, "PBEsol": {"equal_mean_free_paths": {"xx": 0.745, "xz": 1.92, "yy": -0.231, "zx": 2.39, "zz": -2.93, "mean": -0.805}, "equal_relaxation_times": {"xx": -0.025, "xz": 1.76, "yy": -3.07, "zx": 2.58, "zz": -5.09, "mean": -2.73}}, "LAK": {"equal_mean_free_paths": {"xx": 0.027, "xz": 2.3, "yy": -0.658, "zx": 2.38, "zz": -1.97, "mean": -0.866}, "equal_relaxation_times": {"xx": -0.734, "xz": 2.73, "yy": -3.75, "zx": 3.01, "zz": -4.41, "mean": -2.97}}, "HSE06": {"equal_mean_free_paths": {"xx": 0.454, "xz": 2.46, "yy": -0.526, "zx": 2.6, "zz": -1.7, "mean": -0.592}, "equal_relaxation_times": {"xx": -0.424, "xz": 2.83, "yy": -3.79, "zx": 3.21, "zz": -4.3, "mean": -2.84}}, "r²SCAN with spin–orbit coupling": {"equal_mean_free_paths": {"xx": 0.879, "xz": 2.53, "yy": -0.595, "zx": 2.66, "zz": -1.85, "mean": -0.522}, "equal_relaxation_times": {"xx": 0.156, "xz": 2.73, "yy": -4.18, "zx": 3.14, "zz": -4.32, "mean": -2.78}}}, "its_mean_for_equal_paths": {"sign": "All 5 methods with a value have it negative, though they share that assumption.", "range_across_methods_1e-10_m3_C": 0.344, "as_percent_of_their_mean_size": 50.0}, "from_that_mean": {"r²SCAN": {"sign": "as of electrons", "Hall_density_1e22_per_cm3": 9.16, "Hall_density_per_atom": 1.56, "Hall_mobility_for_each_nm_of_path_cm2_V_s": 0.306}, "PBEsol": {"sign": "as of electrons", "Hall_density_1e22_per_cm3": 7.76, "Hall_density_per_atom": 1.32, "Hall_mobility_for_each_nm_of_path_cm2_V_s": 0.361}, "LAK": {"sign": "as of electrons", "Hall_density_1e22_per_cm3": 7.2, "Hall_density_per_atom": 1.23, "Hall_mobility_for_each_nm_of_path_cm2_V_s": 0.39}, "HSE06": {"sign": "as of electrons", "Hall_density_1e22_per_cm3": 10.5, "Hall_density_per_atom": 1.8, "Hall_mobility_for_each_nm_of_path_cm2_V_s": 0.261}, "r²SCAN with spin–orbit coupling": {"sign": "as of electrons", "Hall_density_1e22_per_cm3": 11.9, "Hall_density_per_atom": 2.04, "Hall_mobility_for_each_nm_of_path_cm2_V_s": 0.227}}, "by_band_in_r²SCAN_for_equal_paths": {"about": "The bands near the Fermi level, upwards in energy, but for those with next to no part. Two that a screw axis sticks together on a face of the zone count as one.", "bands": [{"percent_of_the_conductivity": 0.0, "part_of_the_mean_Hall_coefficient_1e-10_m3_C": 0.029}, {"percent_of_the_conductivity": 14.7, "part_of_the_mean_Hall_coefficient_1e-10_m3_C": 3.8}, {"percent_of_the_conductivity": 33.5, "part_of_the_mean_Hall_coefficient_1e-10_m3_C": 0.738}, {"percent_of_the_conductivity": 25.8, "part_of_the_mean_Hall_coefficient_1e-10_m3_C": -0.098}, {"percent_of_the_conductivity": 19.5, "part_of_the_mean_Hall_coefficient_1e-10_m3_C": -2.88}, {"percent_of_the_conductivity": 5.8, "part_of_the_mean_Hall_coefficient_1e-10_m3_C": -1.78}, {"percent_of_the_conductivity": 0.7, "part_of_the_mean_Hall_coefficient_1e-10_m3_C": -0.472}, {"percent_of_the_conductivity": 0.0, "part_of_the_mean_Hall_coefficient_1e-10_m3_C": -0.017}]}, "magnetoresistance": {"about": "The rise of the resistivity in a field, in % and to no finer than 0.001, for equal paths. It depends only on the field times the path. A mean is over fields and currents along x, y and z. These values have no lab check.", "transverse_mean": {"r²SCAN": {"100 T nm": 6.0, "1000 T nm": 110.0}, "PBEsol": {"100 T nm": 6.0, "1000 T nm": 110.0}, "LAK": {"100 T nm": 5.9, "1000 T nm": 110.0}, "HSE06": {"100 T nm": 5.8, "1000 T nm": 110.0}, "r²SCAN with spin–orbit coupling": {"100 T nm": 5.4, "1000 T nm": 110.0}}, "longitudinal_mean": {"r²SCAN": {"100 T nm": 3.6, "1000 T nm": 52.0}, "PBEsol": {"100 T nm": 3.6, "1000 T nm": 51.0}, "LAK": {"100 T nm": 3.5, "1000 T nm": 53.0}, "HSE06": {"100 T nm": 3.5, "1000 T nm": 53.0}, "r²SCAN with spin–orbit coupling": {"100 T nm": 3.1, "1000 T nm": 50.0}}, "in_r²SCAN_at_100_T_nm": {"field along x": {"current along x": 2.6, "current along y": 5.1, "current along z": 7.0}, "field along y": {"current along x": 4.7, "current along y": 3.6, "current along z": 8.5}, "field along z": {"current along x": 4.2, "current along y": 6.4, "current along z": 4.6}}}, "Fermi_surface": {"r²SCAN": {"rho_lambda_1e-16_ohm_m2": {"xx": 20.7, "xz": -5.26, "yy": 24.9, "zx": -5.26, "zz": 24.3, "mean": 22.3}, "mean_speed_1e5_m_s": 3.09, "ballistic_conductance_1e15_S_m2": {"(001)": 0.336, "(100)": 0.386, "(010)": 0.315, "(110)": 0.321, "(101)": 0.394, "(011)": 0.314, "(111)": 0.323}}, "PBEsol": {"rho_lambda_1e-16_ohm_m2": {"xx": 20.4, "xz": -5.44, "yy": 25.4, "zx": -5.44, "zz": 24.7, "mean": 22.3}, "mean_speed_1e5_m_s": 2.83, "ballistic_conductance_1e15_S_m2": {"(001)": 0.332, "(100)": 0.39, "(010)": 0.311, "(110)": 0.318, "(101)": 0.396, "(011)": 0.31, "(111)": 0.321}}, "LAK": {"rho_lambda_1e-16_ohm_m2": {"xx": 20.5, "xz": -5.05, "yy": 25.1, "zx": -5.05, "zz": 24.1, "mean": 22.2}, "mean_speed_1e5_m_s": 3.2, "ballistic_conductance_1e15_S_m2": {"(001)": 0.336, "(100)": 0.387, "(010)": 0.314, "(110)": 0.32, "(101)": 0.393, "(011)": 0.313, "(111)": 0.322}}, "HSE06": {"rho_lambda_1e-16_ohm_m2": {"xx": 21.1, "xz": -5.33, "yy": 25.7, "zx": -5.33, "zz": 24.5, "mean": 22.7}, "mean_speed_1e5_m_s": 3.63, "ballistic_conductance_1e15_S_m2": {"(001)": 0.332, "(100)": 0.38, "(010)": 0.307, "(110)": 0.313, "(101)": 0.388, "(011)": 0.306, "(111)": 0.315}}, "r²SCAN with spin–orbit coupling": {"rho_lambda_1e-16_ohm_m2": {"xx": 21.1, "xz": -5.45, "yy": 25.8, "zx": -5.45, "zz": 25.5, "mean": 23.0}, "mean_speed_1e5_m_s": 3.0, "ballistic_conductance_1e15_S_m2": {"(001)": 0.322, "(100)": 0.377, "(010)": 0.305, "(110)": 0.311, "(101)": 0.38, "(011)": 0.304, "(111)": 0.313}}}, "at_0_K": {"Hall_coefficient_1e-10_m3_C": {"r²SCAN": {"equal_mean_free_paths": {"xx": 0.085, "xz": 3.39, "yy": 0.931, "zx": 3.69, "zz": -3.77, "mean": -0.918}, "equal_relaxation_times": {"xx": -0.578, "xz": 3.65, "yy": -3.98, "zx": 3.87, "zz": -4.85, "mean": -3.14}}}, "largest_change_of_a_component_with_finer_meshes_and_sheets_in_r²SCAN": {"equal_mean_free_paths": {"1e-10_m3_C": 0.009, "percent_of_the_largest_component": 0.2}, "equal_relaxation_times": {"1e-10_m3_C": 0.018, "percent_of_the_largest_component": 0.4}}}, "copper_calculated_likewise": {"Hall_coefficient_at_295_K_1e-10_m3_C": {"with_the_phonons'_scattering": {"r²SCAN": -0.399, "PBEsol": -0.389, "RPBE": -0.477}, "equal_mean_free_paths": {"r²SCAN": -0.357, "PBEsol": -0.358, "LAK": -0.35, "HSE06": -0.375}, "equal_relaxation_times": {"r²SCAN": -0.452, "PBEsol": -0.453, "LAK": -0.444, "HSE06": -0.472}}, "transverse_magnetoresistance_at_100_T_nm_percent": {"r²SCAN": 0.027, "PBEsol": 0.027, "LAK": 0.027, "HSE06": 0.028}}, "structure_in_r²SCAN": {"conventional_cell": {"lengths_A": [15.4357, 3.5331, 14.2225], "angles_deg": [90.0, 104.81, 90.0]}, "primitive_vectors_A": [[7.7178, -1.7665, 0.0], [7.7178, 1.7665, 0.0], [-3.6355, 0.0, 13.7501]], "fractional_sites": [["Nb", 0.0, 0.0, 0.0], ["Nb", 0.5, 0.5, 0.5], ["Nb", 0.0002, 0.0002, 0.6617], ["Nb", 0.9998, 0.9998, 0.3383], ["Nb", 0.1788, 0.1788, 0.5452], ["Nb", 0.8212, 0.8212, 0.4548], ["Nb", 0.1953, 0.1953, 0.3091], ["Nb", 0.8047, 0.8047, 0.6909], ["Nb", 0.2112, 0.2112, 0.799], ["Nb", 0.7888, 0.7888, 0.201], ["Nb", 0.334, 0.334, 0.0292], ["Nb", 0.666, 0.666, 0.9708], ["Nb", 0.4304, 0.4304, 0.8267], ["Nb", 0.5696, 0.5696, 0.1733], ["As", 0.0638, 0.0638, 0.848], ["As", 0.9362, 0.9362, 0.152], ["As", 0.1735, 0.1735, 0.1097], ["As", 0.8265, 0.8265, 0.8903], ["As", 0.3712, 0.3712, 0.3341], ["As", 0.6288, 0.6288, 0.6659], ["As", 0.3709, 0.3709, 0.5985], ["As", 0.6291, 0.6291, 0.4015]]}, "notes_on_the_results": {"doubts": ["In HSE06 the program warned of a possible lower state, with a gap or unpaired spins, though true metals can get that warning too. None was searched for.", "For a field along at least one axis, the Hall coefficient's sign depends on the scattering.", "In r²SCAN its bands' parts of the mean Hall coefficient for equal paths nearly cancel, so unequal scattering could change even its sign."]}, "run_times": ["relaxation of the crystal in our DFT code, with no result as it ran out of memory: 599 s on 32 vCPUs (Intel Xeon).", "r²SCAN relaxation of the crystal, with a search for lower electronic states, in our DFT code (22 atoms): 80 s on one H100.", "r²SCAN Fermi sheets at 295 K, with their orbits in a magnetic field, in our DFT code, in which at least one calculation stopped for want of memory: 339 s on 16 vCPUs (AMD EPYC).", "r²SCAN Fermi sheets at 295 K, with their orbits in a magnetic field, in our DFT code (22 atoms): 786 s on 16 vCPUs (Intel Xeon).", "r²SCAN Fermi sheets at 0 K, with their orbits in a magnetic field, in our DFT code, 2 runs (22 atoms): 315 to 317 s each on 16 vCPUs (AMD EPYC, Intel Xeon).", "PBEsol Fermi sheets at 295 K, with their orbits in a magnetic field, in our DFT code, in which at least one calculation stopped for want of memory: 293 s on 16 vCPUs (AMD EPYC).", "PBEsol Fermi sheets at 295 K, with their orbits in a magnetic field, in our DFT code (22 atoms): 186 s on 16 vCPUs (AMD EPYC).", "LAK Fermi sheets at 295 K, with their orbits in a magnetic field, in our DFT code, in which at least one calculation stopped for want of memory: 673 s on 16 vCPUs (Intel Xeon).", "LAK Fermi sheets at 295 K, with their orbits in a magnetic field, in our DFT code (22 atoms): 395 s on 16 vCPUs (AMD EPYC).", "HSE06 Fermi sheets at 295 K, with their orbits in a magnetic field, in our DFT code, in which at least one calculation stopped for want of memory: 695 s on 16 vCPUs (Intel Xeon).", "HSE06 Fermi sheets at 295 K, with their orbits in a magnetic field, in our DFT code (22 atoms): 220 s on 16 vCPUs (AMD EPYC).", "r²SCAN with spin–orbit coupling Fermi sheets at 295 K, with their orbits in a magnetic field, in our DFT code, in which at least one calculation stopped for want of memory, 2 runs: 412 to 420 s each on 16 vCPUs (AMD EPYC, Intel Xeon).", "r²SCAN with spin–orbit coupling Fermi sheets at 295 K, with their orbits in a magnetic field, in our DFT code (22 atoms): 1,133 s on 32 vCPUs (Intel Xeon).", "r²SCAN Fermi sheets at 295 K, for the sum over their triangles, in our DFT code, in which at least one calculation stopped for want of memory: 273 s on 16 vCPUs (AMD EPYC 9755).", "r²SCAN Fermi sheets at 295 K, for the sum over their triangles, in our DFT code (22 atoms): 2,182 s on 32 vCPUs (Intel Xeon).", "PBEsol Fermi sheets at 295 K, for the sum over their triangles, in our DFT code, in which at least one calculation stopped for want of memory, 2 runs: 191 to 364 s each on 16 vCPUs (AMD EPYC, Intel Xeon).", "PBEsol Fermi sheets at 295 K, for the sum over their triangles, in our DFT code, 2 runs (22 atoms): 126 to 1,172 s each on 32 vCPUs (AMD EPYC).", "LAK Fermi sheets at 295 K, for the sum over their triangles, in our DFT code, in which at least one calculation stopped for want of memory, 2 runs: 235 to 256 s each on 16 vCPUs (AMD EPYC).", "LAK Fermi sheets at 295 K, for the sum over their triangles, in our DFT code, 2 runs (22 atoms): 125 to 1,619 s each on 32 vCPUs (AMD EPYC).", "HSE06 Fermi sheets at 295 K, for the sum over their triangles, in our DFT code, 2 runs (22 atoms): 1,268 to 4,427 s each on 16 vCPUs (AMD EPYC, Intel Xeon).", "r²SCAN with spin–orbit coupling Fermi sheets at 295 K, for the sum over their triangles, in our DFT code, in which at least one calculation stopped for want of memory: 854 s on 16 vCPUs (Intel Xeon).", "r²SCAN with spin–orbit coupling Fermi sheets at 295 K, for the sum over their triangles, in our DFT code, in which at least one calculation stopped for want of memory: 1,046 s on 32 vCPUs (AMD EPYC).", "r²SCAN with spin–orbit coupling Fermi sheets at 295 K, for the sum over their triangles, in our DFT code (22 atoms): 812 s on 32 vCPUs (Intel Xeon)."]}